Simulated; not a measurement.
{"formula": "Ca2FeSi2", "space_group": "C2/m", "property": "magnetic moments under pressure", "method": {"name": "r²SCAN, from cells of slightly less and more volume with the shape and atoms relaxed, at 0 K", "program": "dft", "known_error": "In our tests of r²SCAN on three strongly magnetic metals, the net moment's fall with pressure was within 12% of the measured one in two of them, but three times too small in YFe₂, and in 29 crystals whose d ln m/d ln V was 1 or more, another meta-GGA found no magnetic order in half, and typically differed by a factor of two in the rest."}, "notes": ["The remaining notes are on the crystal's structure and ground state.", "r²SCAN puts the magnetic metals Cr, Fe and Co too low in energy beside many of their compounds, so one that has been made can seem unstable, most of all where that element is among its competing phases.", "A non-collinear magnetic order, of which none was calculated, may be lower.", "r²SCAN can give a metal moments that are too large, or that the real one lacks, and can choose the wrong order."], "caution": "The crystal's structure or ground state is in some doubt; see the notes after the results.", "structure": {"cell": {"a": 10.702, "b": 4.313, "c": 10.295, "beta": 119.62}, "sites": [["Ca", "4i", 0.0038, 0, 0.1737], ["Ca", "4i", 0.1874, 0, 0.6056], ["Fe", "4i", 0.2774, 0, 0.1292], ["Si", "4i", 0.3467, 0, 0.9357], ["Si", "4i", 0.5017, 0, 0.3801]], "relaxed_in": "r²SCAN", "starting_structure": "a calculated one from the Alexandria database"}, "values": {"log_moment_slope_with_log_volume": 0.47, "hydrostatic_bulk_modulus_GPa": 59.2}, "ground_state": {"method": "r²SCAN", "program": "dft", "energy_above_hull_meV_per_atom": 94, "magnetic_order": "antiferromagnetic"}, "notes_on_the_results": {"notes": ["With 2% less and more volume (steps of 0.02 in ln V), and the shape and atoms relaxed, in the same magnetic order, the pressure changes by +1.25 and −1.12 GPa, which is a bulk modulus of 59.2 GPa. Each 1% of volume changes a by 0.49%, b by 0.24% and c by 0.27%, and the angles too.", "The integral of the spin density's size, which is 0.67 μB per atom, changes by −1.01% when squeezed and by +0.85% when stretched, so d ln m/d ln V is 0.47.", "The remaining notes are on the crystal's structure and ground state.", "In its magnetic order, a distortion strains the crystal by up to 0.4% and shifts atoms by up to 0.02 Å, which is averaged out in the structure that is given."]}, "run_times": {"this_property": ["r²SCAN relaxation in a fixed cell, 11 runs (20 atoms, 240 k-points, spin-polarised): from 1.7 min (2 steps) to 4.3 min (4 steps) on 16 vCPUs (Intel Xeon), summing to 30 min."]}}